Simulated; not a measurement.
{"formula": "KTlMo2O8", "space_group": "P-3m1", "property": "Bader charges", "method": {"name": "r²SCAN, with Bader's analysis of the density", "program": "our DFT code", "known_error": "In our tests on over 100 crystals, our DFT code's and VASP's mean charges of an element differed by 0.01 e in the median, and by about 0.3 e at most, in perchlorates, where our DFT code's match a calculation with all the electrons."}, "notes": ["Sites are numbered by element in the order of the structure's list, and are given only where an element's atoms differ by 0.05 e or more.", "A Bader charge is not an oxidation state: in a salt it's usually smaller, and in an alloy it also counts how the atoms share the space.", "Our own script averages the atoms' charges, and gives any maximum of the density on a bond between two like atoms of a non-metal or metalloid to those atoms.", "The values leave out spin–orbit coupling.", "The remaining notes are on the crystal's structure and ground state.", "In a wide-gap oxide of Ti, V, Nb, Ta, Mo or W, the gap in r²SCAN is typically 0 to 15% below the measured edge of absorption, by our tests."], "caution": "The crystal's structure or ground state is in some doubt; see the notes after the results.", "values": {"mean_charges_e": {"K": 0.9, "Tl": 1.87, "Mo": 2.73, "O": -1.03}, "charges_of_unlike_sites_e": {"O1": -0.94, "O2": -1.06}, "mean_basin_volumes_Å3": {"K": 20.0, "Tl": 15.3, "Mo": 11.4, "O": 18.9}}, "structure": {"cell": {"a": 5.906, "c": 7.318}, "sites": [["K", "1a", 0, 0, 0], ["Tl", "1b", 0, 0, 0.5], ["Mo", "2d", "1/3", "2/3", 0.2335], ["O", "2d", "1/3", "2/3", -0.0012], ["O", "6i", 0.1679, 0.8321, 0.309]], "relaxed_in": "r²SCAN", "starting_structure": "a calculated one from the Alexandria database"}, "ground_state": {"method": "r²SCAN", "program": "our DFT code", "energy_above_hull_meV_per_atom": 22, "magnetic_order": "none"}, "notes_on_the_results": {"notes": ["The basins leave out 5% of the cell, where the density is under 0.001 electrons per bohr³.", "The remaining notes are on the crystal's structure and ground state.", "Another structure of this formula, one built by analogy with a form of KLaMo₂O₈, in space group C2/c, lies 22 meV per atom below the crystal."]}, "run_times": {"this_property": ["Our DFT code, r²SCAN single point with Bader charges (12 atoms, 240 k-points): 21 s on 4 vCPUs (AMD EPYC)."]}}